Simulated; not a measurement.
{"formula": "BiCu3S3", "space_group": "P2_12_12_1", "property": "the electronic and static permittivities, Born charges and optical vibrations at Γ", "method": {"name": "the dielectric response, starting from the crystal as relaxed in RPBE", "program": "our DFT code", "run_in": "RPBE", "as_run": ["Our DFT code calculated the response to a field and the vibrations at Γ by perturbation theory in RPBE, for the relaxed crystal. The k-mesh may be coarse for the vibrations. It wasn't refined further, since a small error in their forces would change the static permittivity by under 4%."], "by_quantity": ["birefringence: RPBE, of the electrons alone, at long wavelengths; in size", "refractive index: RPBE, of the electrons alone, at long wavelengths"], "in_general": "Perturbation theory gives the electronic permittivity and, except in most magnets, the Born charges. Where it can't take the ground state's functional, another stands in. Harmonic vibrations give the ions' part. Against measurements, r²SCAN's electronic permittivity was typically 5% off (HSE06's 2%), at worst 31% high or 66% low, and the top frequency 3%. Across 120 crystals, r²SCAN's static permittivity was typically 4% off below 20, and 21% above. Our DFT code gives the electrons' response and force constants. A repeat uses VASP. Our own scripts take slopes where runs give only forces or Berry phases, impose symmetry and sum rules, find the modes, and apply Gonze and Lee's formulas."}, "notes": ["Our DFT code calculated the response to a field and the vibrations at Γ by perturbation theory in RPBE, for the relaxed crystal. The k-mesh may be coarse for the vibrations. It wasn't refined further, since a small error in their forces would change the static permittivity by under 4%."], "caution": "Some of these results are doubtful; see the notes after them.", "structure": {"cell": {"a": 6.882, "b": 8.379, "c": 10.415}, "sites": [["Bi", "4a", 0.1349, 0.2221, 0.2677], ["Cu", "4a", 0.0197, 0.5703, 0.5408], ["Cu", "4a", 0.083, 0.1807, 0.5937], ["Cu", "4a", 0.1493, 0.3528, 0.9056], ["S", "4a", 0.0777, 0.8059, 0.4309], ["S", "4a", 0.0903, 0.8385, 0.052], ["S", "4a", 0.1005, 0.551, 0.7575]], "relaxed_in": "RPBE", "starting_structure": "a measured one from the Crystallography Open Database"}, "values": {"electronic_permittivity": 10.02, "static_permittivity": 13.3, "refractive_index": 3.166, "birefringence": 0.439, "lowest_optical_vibration_at_Γ_in_cm⁻¹": 22, "highest_vibration_at_Γ_without_the_longitudinal_shift_in_cm⁻¹": 310, "highest_vibration_at_Γ_with_the_longitudinal_shift_in_cm⁻¹": 311}, "notes_on_the_results": {"notes": ["Electronic permittivity ε∞, with the ions held: 10.30 along a, 8.51 along b and 11.26 along c, with a mean of 10.02. Well below the gap and above the vibrations, the mean gives a refractive index of 3.166, and the birefringence is 0.439. In RPBE, whose gaps are usually too narrow, the least direct gap is only 0.90 eV, and spin–orbit coupling is left out, so the index and the figures that follow from it may be far off.", "Born charges in e, as means over directions, with their range over an element's sites: Bi +2.91, Cu +0.56 to +0.66, S −1.70 to −1.50.", "Static permittivity, with the ions free and the cell held: 12.9 along a, 10.0 along b and 16.9 along c, with a mean of 13.3. Of the 3.24 that the ions add to the mean, 0.47 comes from the vibration at 32 cm⁻¹ (kinetic energy 66% Cu, 20% S and 14% Bi), 0.46 from that at 236 cm⁻¹ (83% S) and 0.42 from that at 218 cm⁻¹ (82% S and 15% Cu). The polar vibrations' mean frequency, weighted by what each adds and taken over inverse squares, is 69 cm⁻¹.", "Optical vibrations at Γ, without the longitudinal shift, run from 22 to 310 cm⁻¹, and number 81. The lowest one's kinetic energy is 52% Bi, 32% Cu and 16% S, and the highest one's 91% S. With the field that a long polar wave brings, the highest frequency in any direction is 311 cm⁻¹."], "on_the_method": {"caveats": ["In RPBE, whose gaps are usually too narrow, the least direct gap is only 0.90 eV, and spin–orbit coupling is left out, so the index and the figures that follow from it may be far off."]}}, "run_times": {"this_calculation": ["Our DFT code, RPBE DFPT Γ-point phonons, permittivity and Born charges with their ground state (28 atoms, 54 k-points, 54-point k-mesh for the density and further k-points of its own for the field's response): 12 min on 16 vCPUs (AMD EPYC)."]}}